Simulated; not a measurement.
{"reaction": "AlH2(vinyl) → AlH2 + vinyl", "what": "Loss of vinyl from dihydrido(vinyl)aluminium as a radical, in the gas", "ligands": {"vinyl": "vinyl"}, "about": "Each species is calculated as one uncharged molecule in vacuum, in its lowest form found, whatever its form in a real solid, liquid or vapour. Molecules are chosen to fill series, and some have never been made.", "series": ["Loss of vinyl from MH2(vinyl) as a radical, in the gas", "Loss of X from AlH2X as a radical, in the gas", "Loss of vinyl from Al(vinyl)Z2 as a radical, in the gas"], "method": {"program": "The DFT code, in Gaussian basis sets, with all electrons and scalar relativity (X2C).", "structures": "Shapes, conformers and spins were searched with the learned potential OrbMol-v2. The lowest few of each spin were then relaxed in PBE0-D3(BJ), which also gave the harmonic vibrations. That used x2c-TZVPPall on C and H, and the energies' basis on other atoms.", "energies": "Single points on those structures, each with a search for lower electronic states, in x2c-TZVPPall (quadruple zeta from K on) with added diffuse functions, and with no counterpoise correction. Open shells are unrestricted, and so is a singlet where that lowers it. Each species has the spin that is lowest in ωB97M-V, which is the main method. ωB97M(2) is a double hybrid.", "CCSD(T)": "On restricted Hartree–Fock orbitals, in x2c-TZVPPall, plus MP2's change on going to x2c-QZVPPall with added diffuse functions. Hf to Hg instead have cc-pwCVTZ-PP and cc-pwCVQZ-PP, with core potentials. The valence is correlated, with any shells just under it, and the rest is frozen. It isn't extrapolated to a complete basis.", "thermal_terms": "An ideal gas at 1 bar, of rigid rotors with PBE0-D3(BJ)'s unscaled harmonic vibrations. The entropy of modes under about 100 cm⁻¹ is damped by Grimme's formula. Only one conformer counts, so entropies and free energies of floppy molecules are rough. All the methods share these terms, and the spin–orbit shift.", "charges_and_bond_orders": "Intrinsic charges and spin populations come from the DFT code's own form of intrinsic atomic orbitals, and bond orders are Wiberg–Mayer indices in similar orbitals.", "spin_orbit_coupling": "Only degenerate radicals' first-order lowering is counted, from their PBE0 orbitals, or for a free atom from the DFT code's built-in PBE atom."}, "check_against_measurements": "This reaction counts as unchecked, as the check had too few cases like it. On 36 measured main-group bond enthalpies (nearly all to H, halogens or alkyls, and none of them to Ga or In), ωB97M-V is off by a mean of 10 kJ/mol (3.1%), and passes the marks that were set beforehand.", "check_of_the_search": "Of 139 random reactions that were searched again, with 2.5 times the effort and other random starts, 0 of 263 species and 2 of 32 saddles came out over 4 kJ/mol lower. The largest fall in a barrier was 41 kJ/mol (13%). The reaction enthalpies moved by a mean of 0.1 kJ/mol (0.04%). That leaves out 1 whose repeat hadn't ended.", "products_less_reactants": {"enthalpy_at_298_K_kJ_per_mol": {"ωB97M-V": 390.1, "PBE0-D3(BJ)": 365.3, "r²SCAN-D4": 353.0, "ωB97M(2)": 388.4, "CCSD(T)": 380.8}, "agreement": "The 5 values agree on its sign. They span 37 kJ/mol, or 10% of ωB97M-V's.", "its_parts_kJ_per_mol": {"ωB97M-V electronic energy": 406.1, "spin–orbit shift": 0.0, "PBE0-D3(BJ) zero-point energy": -21.2, "heating to 298 K": 5.2}, "PBE0-D3(BJ)_entropy_at_298_K_J_per_mol_K": 159, "ωB97M-V_Gibbs_energy_at_1_bar_kJ_per_mol": {"298 K": 343, "500 K": 310, "700 K": 278}, "D3(BJ)_dispersion's_part_of_PBE0's_value_kJ_per_mol": 4.9}, "the_broken_bond_in_PBE0-D3(BJ)": {"ligand": "vinyl", "distances_Å": {"Al–C": 1.937}, "bond_order": 0.86, "relaxed_force_constant_N_per_m": 251, "ligand's_intrinsic_charge_e": -0.34, "ligand's_Bader_charge_e": -0.76, "electronic_energy_to_part_the_unrelaxed_fragments_kJ_per_mol": 404, "their_relaxation_afterwards_kJ_per_mol": {"the rest": -1, "the ligand": -23}}, "ceilings_on_the_rate": {"method": "A rough ceiling, as no path was searched: the equilibrium constant, times the rate at which the two products would rejoin if every collision of hard spheres 5 Å across did so, and at most kT/h. A barrier to rejoining, a change of spin or the need to line up makes the real rate lower, perhaps by powers of ten. It's the forward rate alone, in the high-pressure limit, so a small molecule at a reactor's pressure can be far slower, and a surface far faster. The rates aren't checked against measurements, and an error of 10 kJ/mol changes one 8-fold at 300 °C. The methods share their entropies, whose error can be tenfold too, and isn't in the spread.", "200 °C": {"log10_of_the_rate_per_s": {"ωB97M-V": -24.7, "PBE0-D3(BJ)": -22.0, "r²SCAN-D4": -20.6, "ωB97M(2)": -24.5, "CCSD(T)": -23.7}, "spread_across_methods_in_powers_of_ten": 4.1, "in_ωB97M-V": {"set_by": "the products' parting", "ΔH_kJ_per_mol": 390, "log10_of_the_prefactor_of_exp(−ΔH/RT)_per_s": 18.3}}, "300 °C": {"log10_of_the_rate_per_s": {"ωB97M-V": -17.2, "PBE0-D3(BJ)": -15.0, "r²SCAN-D4": -13.9, "ωB97M(2)": -17.1, "CCSD(T)": -16.4}, "spread_across_methods_in_powers_of_ten": 3.4, "in_ωB97M-V": {"set_by": "the products' parting", "ΔH_kJ_per_mol": 389, "log10_of_the_prefactor_of_exp(−ΔH/RT)_per_s": 18.2}}, "400 °C": {"log10_of_the_rate_per_s": {"ωB97M-V": -12.0, "PBE0-D3(BJ)": -10.1, "r²SCAN-D4": -9.1, "ωB97M(2)": -11.9, "CCSD(T)": -11.3}, "spread_across_methods_in_powers_of_ten": 2.9, "in_ωB97M-V": {"set_by": "the products' parting", "ΔH_kJ_per_mol": 389, "log10_of_the_prefactor_of_exp(−ΔH/RT)_per_s": 18.2}}}, "species": [{"species": "AlH2(vinyl)", "name": "dihydrido(vinyl)aluminium", "formula": "C2H5Al", "spin": "singlet", "starts_relaxed": {"by the learned potential": 32, "by DFT, until clearly higher": 3}, "in_PBE0-D3(BJ)": {"bonds_to_the_centre": [{"ligand": "H", "count": 2, "distances_Å": {"Al–H": 1.586}, "bond_order": 0.92, "relaxed_force_constant_N_per_m": 210, "ligand's_intrinsic_charge_e": -0.23}, {"ligand": "vinyl", "count": 1, "distances_Å": {"Al–C": 1.937}, "bond_order": 0.86, "relaxed_force_constant_N_per_m": 251, "ligand's_intrinsic_charge_e": -0.34}], "angles_degrees": {"C–Al–H": [117, 122], "H–Al–H": [121]}, "centre's_charge_e": {"intrinsic": 0.81, "Bader": 2.25}, "dipole_moment_D": 0.86, "highest_filled_level_eV": -8.1, "orbital_gap_eV": 6.42, "zero_point_energy_kJ_per_mol": 143.9, "entropy_at_298_K_J_per_mol_K": 288, "strongest_harmonic_infrared_bands_[cm⁻¹,km/mol]": [[519, 76], [623, 245], [781, 288], [1023, 36], [1914, 395]], "atoms_Å": "Al 0.000 0.000 0.000; H -1.376 -0.580 0.535; H 0.072 0.838 -1.346; C 2.799 0.234 0.448; C 1.668 -0.273 0.946; H 2.811 0.800 -0.482; H 3.767 0.114 0.931; H 1.748 -0.827 1.880"}}, {"species": "AlH2", "name": "aluminium dihydride", "formula": "H2Al", "spin": "doublet", "⟨S²⟩_in_ωB97M-V": 0.751, "starts_relaxed": {"by the learned potential": 8, "by DFT, until clearly higher": 3}, "in_PBE0-D3(BJ)": {"bonds_to_the_centre": [{"ligand": "H", "count": 2, "distances_Å": {"Al–H": 1.601}, "bond_order": 0.94, "relaxed_force_constant_N_per_m": 193, "ligand's_intrinsic_charge_e": -0.22}], "angles_degrees": {"H–Al–H": [118]}, "centre's_charge_e": {"intrinsic": 0.43, "Bader": 1.45}, "centre's_intrinsic_spin_population": 0.88, "dipole_moment_D": 0.42, "highest_filled_level_eV": -5.61, "orbital_gap_eV": 3.4, "zero_point_energy_kJ_per_mol": 26.5, "entropy_at_298_K_J_per_mol_K": 214, "strongest_harmonic_infrared_bands_[cm⁻¹,km/mol]": [[760, 200], [1815, 93], [1857, 324]], "atoms_Å": "Al 0.000 0.000 0.000; H -0.313 0.909 1.281; H 1.532 -0.259 -0.386"}}, {"species": "vinyl", "name": "vinyl radical", "formula": "C2H3", "smiles": "[CH]=C", "spin": "doublet", "⟨S²⟩_in_ωB97M-V": 0.762}], "run_times": ["search over shapes, conformers and spins, with the learned potential OrbMol-v2, 3 runs (3 to 8 atoms): 13 to 67 s each on 4 vCPUs (AMD EPYC, Intel Xeon).", "PBE0-D3(BJ) relaxations and vibrations, in the DFT code, 3 runs (3 to 8 atoms): 16 to 93 s each on 4 vCPUs (AMD EPYC).", "single points in four functionals, with PBE0's charges and bond orders, in the DFT code, 3 runs (3 to 8 atoms): 10 to 46 s each on 4 vCPUs (AMD EPYC).", "CCSD(T) in a triple-zeta basis, and MP2 in a quadruple-zeta one, in the DFT code (8 atoms): 12 s on 8 vCPUs (AMD EPYC).", "CCSD(T) in a triple-zeta basis, and MP2 in a quadruple-zeta one, in the DFT code, 2 runs (3 to 5 atoms): 8 to 10 s each on 4 vCPUs (AMD EPYC).", "PBE0-D3(BJ) single points of the two unrelaxed fragments, in the DFT code (3 atoms): 8 s on 4 vCPUs (AMD EPYC)."]}